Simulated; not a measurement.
{"formula": "K2Pd(CN)4", "space_group": "P2_1/c", "property": "band gap under pressure", "method": {"name": "r²SCAN, from cells of slightly less and more volume with the shape and atoms relaxed, at 0 K", "program": "dft", "known_error": "In our tests of r²SCAN on nine mostly stiff crystals without moments, the gap's dE/d ln V was on average 1.0 eV from the measured one and its dE/dP 7 meV per GPa, though a soft crystal's error per GPa can be many times that."}, "notes": ["The remaining notes are on the crystal's structure and ground state.", "The gap in r²SCAN is typically 20 to 30% too narrow, by our tests."], "caution": "Some of these results are doubtful; see the notes after them.", "values": {"gap_slope_with_pressure_meV_per_GPa": -65.7, "gap_slope_with_log_volume_eV": 0.81, "least_direct_gap_slope_with_log_volume_eV": 0.81, "hydrostatic_bulk_modulus_GPa": 12.4}, "structure": {"cell": {"a": 4.304, "b": 7.831, "c": 13.279, "beta": 93.23}, "sites": [["K", "4e", 0.2791, 0.0468, 0.6551], ["Pd", "2a", 0, 0, 0], ["C", "4e", 0.157, 0.221, 0.9504], ["C", "4e", 0.1601, 0.6228, 0.3832], ["N", "4e", 0.2452, 0.1464, 0.425], ["N", "4e", 0.2472, 0.7004, 0.3155]], "relaxed_in": "r²SCAN", "starting_structure": "a calculated one from the Materials Project"}, "ground_state": {"method": "r²SCAN", "program": "dft", "energy_above_hull_meV_per_atom": 94, "band_gap_eV": 4.26, "magnetic_order": "none"}, "notes_on_the_results": {"notes": ["With 2% less and more volume (steps of 0.02 in ln V), and the shape and atoms relaxed, the pressure changes by +0.26 and −0.24 GPa, which is a bulk modulus of 12.4 GPa. Each 1% of volume changes a by 0.49%, b by −0.05% and c by 0.53%, and the angles too.", "The r²SCAN gap changes by −16 meV when squeezed and by +16 meV when stretched, so dE/d ln V is 0.81 eV and dE/dP is −65.7 meV per GPa.", "The gap stays direct, so the least direct gap has nearly the same slope.", "A slope of under 1 eV in the volume is within the method's error, so even its sign is unsure."]}, "run_times": {"this_property": ["r²SCAN relaxation in a fixed cell, 7 runs (22 atoms, 84 k-points): from 12 s (1 step) to 20 s (3 steps) on 16 vCPUs (AMD EPYC), summing to 2.0 min.", "r²SCAN single point with band energies, 3 runs (22 atoms, bands at 32 k-points): from 7 s (30 k-points) to 9 s (24 k-points) on 16 vCPUs (AMD EPYC), summing to 24 s.", "Together these used 38 vCPU-minutes."]}}